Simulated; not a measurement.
{"formula": "V2Ru3As2", "space_group": "R3m", "property": "magnetic ground state among collinear orders", "method": {"name": "r²SCAN", "program": "dft", "known_error": "On metals of V to Ni other than oxides and halides in our tests, it told rightly whether a magnet has a net moment or is an antiferromagnet in 82 of 96, made strong magnets' net moments 14% too large on average, and gave moments to 13 of 22 that have no magnetic order. Its competing phases and elements may have used any of our builds. Put on one zero, their energies agreed within 0.13 meV per atom in nine of ten, but about one magnetic run in fifty ended in another state."}, "notes": ["The moments are spins alone, and a site's is that within a sphere whose radius is about 0.4 of its atom's shortest bond.", "A label such as V1 counts that element's sites, in the structure's order.", "The polarisation is averaged over about 0.1 eV.", "r²SCAN can give a metal moments that are too large, or that the real one lacks, and can choose the wrong order."], "caution": "Some of these results are doubtful; see the notes after them.", "structure": {"cell": {"a": 4.161, "c": 20.42}, "sites": [["V", "3a", 0, 0, 0], ["V", "3a", 0, 0, 0.4849], ["Ru", "3a", 0, 0, 0.1227], ["Ru", "3a", 0, 0, 0.6136], ["Ru", "3a", 0, 0, 0.8701], ["As", "3a", 0, 0, 0.2537], ["As", "3a", 0, 0, 0.7371]], "relaxed_in": "r²SCAN", "starting_structure": "a calculated one from the Open Quantum Materials Database"}, "values": {"magnetic_order": "ferromagnetic", "kind_of_order_is_decided_in_this_method": false, "net_moment_μB_per_formula_unit": 2.0, "magnetisation_T": 0.23, "site_moments_μB": {"V1": 1.5, "V2": 0.61, "Ru1": -0.15, "Ru2": -0.14, "Ru3": -0.06, "As2": -0.04}, "spin_polarisation_at_fermi_level_percent": 100, "whole_band_gap_of_the_insulating_spin_eV": 0.53, "list_of_orders": [{"order": "parallel spins", "energy_meV_per_magnetic_atom": 0}, {"order": "spins opposed in none of the V1–V2 pairs at 3.92 Å, none of the V1–V1 pairs at 4.16 Å, all of the V1–V2 pairs at 4.42 Å and half of the V1–V1 pairs at 7.21 Å", "energy_meV_per_magnetic_atom": 1.3}, {"order": "spins opposed in none of the V1–V2 pairs at 3.92 Å, 1/3 of the V1–V1 pairs at 4.16 Å, 2/3 of the V1–V2 pairs at 4.42 Å and 2/3 of the V1–V1 pairs at 7.21 Å (0.5 to 1.6 μB on only 3/4 of the V)", "energy_meV_per_magnetic_atom": 19.7}]}, "ground_state": {"method": "r²SCAN", "program": "dft", "energy_above_hull_meV_per_atom": 93}, "notes_on_the_results": {"notes": ["By their coarse meshes of k-points, the list's energies can be several meV off.", "The magnetic order is undecided, since the lowest states are too close to rank with confidence. One of them has opposed spins and no net moment, and the values are for another.", "This is the lowest state found from ten collinear starts. The list's distances and energies, per V, are from rougher runs with fewer k-points, on the structure relaxed from parallel spins. With the two compared states relaxed and with the full k-points, the best other state lies 1.1 meV per V higher. The list leaves out further states, from +23 up.", "It is a half-metal, with its gap in the minority spin."]}}